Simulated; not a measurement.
{"formula": "K2NpSnS4", "space_group": "P2/m", "property": "Bader charges", "method": {"name": "r²SCAN+rVV10, with Bader's analysis of the density", "program": "our DFT code", "known_error": "In our tests on over 100 crystals, our DFT code's and VASP's mean charges of an element differed by 0.01 e in the median, and by about 0.3 e at most, in perchlorates, where our DFT code's match a calculation with all the electrons."}, "notes": ["A Bader charge is not an oxidation state: in a salt it's usually smaller, and in an alloy it also counts how the atoms share the space.", "Our own script averages the atoms' charges, and gives any maximum of the density on a bond between two like atoms of a non-metal or metalloid to those atoms.", "The values leave out spin–orbit coupling.", "The remaining notes are on the crystal's structure and ground state.", "A partly filled 5f shell has several states in r²SCAN, and a calculation can end in one that is up to 0.1 eV per atom above the lowest, with another gap and another ranking of the magnetic orders.", "The ground state's moments on neptunium are the spins alone, without the orbital moments that spin–orbit coupling brings. The real moments on neptunium, and their order, may be quite different, or they may vanish.", "r²SCAN puts the filled 5f levels of neptunium too high and the empty ones too low, so the real gap may be much wider than r²SCAN's.", "r²SCAN+rVV10 can choose the wrong magnetic order, or give one to a crystal that really has none."], "values": {"mean_charges_e": {"K": 0.81, "Np": 2.01, "Sn": 1.1, "S": -1.18}, "mean_basin_volumes_Å3": {"K": 21.1, "Np": 19.7, "Sn": 22.6, "S": 32.0}}, "structure": {"cell": {"a": 7.258, "b": 4.107, "c": 7.493, "beta": 107.78}, "sites": [["K", "1a", 0, 0, 0], ["K", "1e", 0.5, 0.5, 0], ["Np", "1f", 0, 0.5, 0.5], ["Sn", "1g", 0.5, 0, 0.5], ["S", "2m", 0.2217, 0, 0.7033], ["S", "2n", 0.2433, 0.5, 0.2955]], "relaxed_in": "r²SCAN+rVV10", "starting_structure": "a calculated one from the Alexandria database"}, "ground_state": {"method": "r²SCAN+rVV10", "program": "our DFT code", "energy_above_hull_meV_per_atom": 13, "magnetic_order": "antiferromagnetic"}, "run_times": {"this_property": ["Our DFT code, r²SCAN+rVV10 single point with Bader charges (16 atoms, 100 k-points, spin-polarised): 75 s on 16 vCPUs (Intel Xeon)."]}}